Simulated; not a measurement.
{"formula": "Nd3CuGeS7", "space_group": "P6_3", "property": "Pockels effect", "method": {"name": "r²SCAN perturbation theory for χ⁽²⁾, the Raman tensors, the Born charges and the vibrations at Γ, in a clamped cell at 0 K and at low optical frequency", "program": "Our DFT code, with our own scripts for combining those by Veithen, Gonze and Ghosez's formula", "known_error": "In our tests on ten bulk crystals with gaps over 1.5 eV in r²SCAN, a main entry was typically 16% from the measured one and 0.6 to 1.3 times it, but three or four times off against films of AlN and GaN, and other entries were rougher."}, "notes": ["r is in Voigt's notation, with x along a and z along c. Symmetry gives the entries that aren't listed, and all change sign in the inverted crystal.", "Each largest value is over all polarisations of the light and directions of the field. The field's sense, which isn't given, is the one that makes r positive, and its parts' signs follow that.", "A field E changes the refractive index n by −n³rE/2.", "Copper's filled 3d levels lie too high in r²SCAN, which often makes the gap far too narrow, so the electrons' response may be several times too large.", "The tests that give the known error had no compound of Nd.", "The remaining notes are on the crystal's structure and ground state.", "Nd is calculated as trivalent, with its 4f electrons held in the core, so their moment and levels are left out. Its PAW file is pslibrary's, regenerated with an added f projector that was set by agreement with VASP.", "r²SCAN puts Cu's and Ag's filled d levels too high, so such a compound's gap is typically 0.6 to 1.1 eV too narrow, and can close."], "structure": {"cell": {"a": 10.191, "c": 5.857}, "sites": [["Nd", "6c", 0.1276, 0.3567, 0], ["Cu", "2a", 0, 0, 0.4686], ["Ge", "2b", "1/3", "2/3", 0.5832], ["S", "2b", "1/3", "2/3", 0.2106], ["S", "6c", 0.0905, 0.2514, 0.4795], ["S", "6c", 0.1051, 0.5838, 0.7354]], "relaxed_in": "r²SCAN", "starting_structure": "a calculated one from the Materials Project"}, "values": {"largest_r_pm_per_V": 0.94, "largest_n3r_pm_per_V": 16.7, "largest_n3r_over_the_permittivity_along_the_field_pm_per_V": 1.0, "of_the_largest_r": {"light_polarised": "along c", "field": "along c", "electrons_part_pm_per_V": -0.07, "ions_part_pm_per_V": 1.01, "clamped_permittivity_along_the_field": 16.7, "vibrations_that_give_most": [{"frequency_cm-1": 157, "part_pm_per_V": 0.61, "kinetic_energy": "80% on Nd and 17% on S"}, {"frequency_cm-1": 128, "part_pm_per_V": 0.37, "kinetic_energy": "41% on S, 32% on Ge and 25% on Nd"}, {"frequency_cm-1": 52, "part_pm_per_V": 0.36, "kinetic_energy": "79% on Nd and 15% on S"}]}, "r_pm_per_V": {"r33": -0.94, "r13": 0.3, "r51": -0.25, "r41": 0.07}, "electrons_parts_pm_per_V": {"r33": 0.07, "r13": -0.3, "r51": -0.32, "r41": 0.0}, "ions_parts_pm_per_V": {"r33": -1.01, "r13": 0.6, "r51": 0.07, "r41": 0.07}, "refractive_indices_for_light_polarised": {"across c": 2.669, "along c": 2.605}}, "ground_state": {"method": "r²SCAN", "program": "our DFT code", "energy_above_hull_meV_per_atom": 0, "magnetic_order_without_4f_moments": "none"}, "notes_on_the_results": {"notes": ["The electrons' response keeps r²SCAN's own gap, which is about 1.9 eV on its k-mesh, though a mesh can miss the band edges. The cell is clamped, as above its acoustic resonances, so the part that a piezoelectric strain adds is left out.", "The product n³r is largest for about the same light and field as r.", "The ratio of n³r to the clamped permittivity along the field is largest for about the same light and field as r."]}, "run_times": {"this_property": ["Our DFT code, r²SCAN DFPT Raman tensors and χ⁽²⁾ with their ground state (24 atoms, 36 k-points, 288-point k-mesh for the field's response in a reduced basis): 66 min on 32 vCPUs (Intel Xeon).", "Our DFT code, r²SCAN DFPT Γ-point phonons, permittivity and Born charges with their ground state (24 atoms, 45 k-points, 288-point k-mesh for the field's response in a reduced basis): 43 min on 16 vCPUs (Intel Xeon).", "Together these used 46 vCPU-hours."]}}